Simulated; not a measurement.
{"formula": "AgTaO3", "space_group": "R-3c", "property": "point defect", "of": {"defect": "V on Ta's site"}, "method": {"name": "HSE06 supercell at one k-point, with the atoms held where r²SCAN left them after a search in PBEsol, and corrected for its size", "program": "VASP 6.6.1, with our DFT code for the band gap and the permittivities, and pydefect 0.10.1 for the correction", "known_error": "Twelve levels of V to Ni in five semiconductors, none an oxide or halide, lay 0.2 eV too near the valence band on average and up to 0.75."}, "notes": ["An electron that might trap itself beside it wasn't sought. Only the nearest neighbours are listed, so longer bonds may be left out.", "The remaining notes are on the crystal's structure and ground state.", "r²SCAN puts Cu's and Ag's filled d levels too high, so such a compound's gap is typically 0.8 to 1.5 eV too narrow, and can close."], "caution": "Some of these results are doubtful; see the notes after them.", "structure": {"cell": {"a": 5.522, "c": 13.763}, "sites": [["Ag", "6a", 0, 0, 0.25], ["Ta", "6b", 0, 0, 0], ["O", "18e", 0.442, 0, 0.25]], "relaxed_in": "r²SCAN", "starting_structure": "a calculated one from the Materials Project"}, "values": {"host_band_gap_eV": 3.37, "stable_charges": [3, 2, 1, 0, -1, -2, -3], "transition_levels": [{"charges": "+3/+2", "above_valence_band_eV": 0.44, "below_conduction_band_eV": 2.93}, {"charges": "+2/+1", "above_valence_band_eV": 0.68, "below_conduction_band_eV": 2.69}, {"charges": "+1/0", "above_valence_band_eV": 0.69, "below_conduction_band_eV": 2.68}, {"charges": "0/-1", "above_valence_band_eV": 1.35, "below_conduction_band_eV": 2.02}, {"charges": "-1/-2", "above_valence_band_eV": 1.87, "below_conduction_band_eV": 1.5}, {"charges": "-2/-3", "above_valence_band_eV": 3.28, "below_conduction_band_eV": 0.1}]}, "ground_state": {"method": "r²SCAN", "program": "our DFT code", "energy_above_hull_meV_per_atom": 0, "magnetic_order": "none"}, "notes_on_the_results": {"notes": ["Charges from +4 to −4 were calculated, in a supercell of 60 atoms whose images lie 9.6 Å apart. There, at one mean-value k-point, away from Γ, VASP relaxed 47 defect structures with PBEsol, and then, with r²SCAN, the best at each charge that the defect held. A relaxation stops, often at its first step in the second functional, once it is predicted to gain under 4 meV more in the first or 8 meV in the second, and that gain is counted. One that runs out of steps may have up to 50 meV left. The size correction (after Kumagai and Oba) uses a static permittivity taken as over 200. In our DFT code's perturbation theory with r²SCAN a polar vibration is too near zero in frequency to fix the permittivity, and that vibration is taken as real and very soft.", "VASP then ran HSE06 on ten of the defect's structures and on the perfect cell, with the atoms held. Those are the states that were stable in r²SCAN or might become so, with any other spin that lay lowest in PBEsol but that neither of the two could hold, and the hybrid hasn't tested any other charge. The valence-band top is the perfect cell's highest level, moved by r²SCAN's step from its k-point to the true top, and the gap of 3.4 eV is HSE06's by our DFT code. These values leave out spin–orbit coupling, which narrows the ground state's gap by 0.06 eV.", "As the Fermi level rises through the gap, the defect's charge goes from +3 to +2, then +1, then 0, then −1, then −2, then −3. (+3/+2) lies 0.44 eV above the valence-band top and 2.93 eV below the conduction-band bottom. (+2/+1) lies 0.68 eV above the valence-band top and 2.69 eV below the conduction-band bottom. (+1/0) lies 0.69 eV above the valence-band top and 2.68 eV below the conduction-band bottom. (0/−1) lies 1.35 eV above the valence-band top and 2.02 eV below the conduction-band bottom. (−1/−2) lies 1.87 eV above the valence-band top and 1.50 eV below the conduction-band bottom. (−2/−3) lies 3.28 eV above the valence-band top and 0.10 eV below the conduction-band bottom.", "Counting from the valence-band top, the study from r²SCAN's energies, in the same gap, has (+4/+3) at 0.59 eV; (+3/+2) at 0.92 eV; (+2/0) at 1.01 eV; (0/−1) at 1.94 eV; (−1/−2) at 2.23 eV; (−2/−3) at 3.00 eV.", "At a charge of 0, it has 6 O at 1.77 to 2.08 Å, where Ta had 6 O at 1.99 Å. At a charge of −1, with one unpaired electron and 88% of the atoms' spin on one V, it has 6 O at 1.77 to 2.04 Å, where Ta had 6 O at 1.99 Å. At a charge of +1, with one unpaired electron and 62% of the atoms' spin on one Ag and one O, it has 6 O at 1.74 to 2.17 Å, where Ta had 6 O at 1.99 Å, and lies 0.3 Å off the site. At a charge of −2, with two unpaired electrons and 92% of the atoms' spin on one V, it has 6 O at 1.99 to 2.02 Å, where Ta had 6 O at 1.99 Å. At a charge of +2, with two unpaired electrons and 69% of the atoms' spin on one Ag and three O, it has 6 O at 1.74 to 2.16 Å, where Ta had 6 O at 1.99 Å, and lies 0.3 Å off the site.", "In HSE06 some of the charge is in a band at a charge of −4, so that state is left out.", "At a charge of +4, HSE06 leaves a force of 1.2 eV/Å, net of any in the perfect cell, on an atom of a localised state that misses being stable by 0.33 eV, so that state might gain up to some tenths of an eV by relaxing.", "Where V has a partly filled d or f shell, its levels are less sure, since its structures and spins come from semilocal functionals, and a hybrid too can misplace such a shell. That near the conduction-band bottom, and at so high a charge, (−2/−3) may not lie in the gap at all, given the error of the correction for the cell's size.", "The charge +1 is stable by only 0.01 eV, which is within this method's error, so it may not be stable at all. In the study in r²SCAN, but for the move of the valence-band top to HSE06's, the last hole at a charge of +3, +2 and +1 is bound hardly more deeply, if at all, than one that traps itself in the perfect crystal, which gains 0.57 eV with its self-interaction avoided. So it may belong or pass to the host, and those charges may not be stable. In such a compound of Ta, HSE06's gap may be too wide as well as too narrow, and the levels' depths err with it."]}, "run_times": {"this_property": ["Our DFT code, HSE06 single point with band energies (10 atoms, 4×4×4 k-mesh, bands at 2 k-points): 22 s on 16 vCPUs (AMD EPYC).", "Our DFT code, r²SCAN single point with band energies (10 atoms, 196 k-points, bands at 4 k-points): 9 s on 4 vCPUs (AMD EPYC).", "Our DFT code, r²SCAN DFPT Γ-point phonons, permittivity and Born charges with their ground state (10 atoms, 5×5×5 k-mesh, further k-points of its own for the field's response): 20 s on 16 vCPUs (AMD EPYC).", "Our DFT code, r²SCAN DFPT Γ-point phonons with their ground state (10 atoms, 8×8×8 k-mesh): 35 s on 16 vCPUs (AMD EPYC).", "pydefect, finite-size charge corrections, 70 runs: 2 to 5 s each on 4 vCPUs, summing to 2.7 min.", "Its runs, timed or not, include those on the perfect crystal, and the semilocal search for the defect's structures."]}}